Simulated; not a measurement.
{"material": "amorphous SiO₂/largely crystalline HfO₂ with an oxide layer of 75% Yb and 25% Ba", "family": "dipole layers between amorphous silica and largely crystalline hafnia", "design": {"dopant": "Ba", "codopant": "Yb", "share": 75}, "added_cations_1e14_per_cm2": {"Ba": 1.81, "Yb": 5.44}, "method": "Learned potentials made this structure. NEP89 quenched the two films, and PET-MAD relaxed them, and then, with every mass set to 25 u, melted the middle of the stack at 5000 K, held it at 3200 K for 4.5 ps, cooled it to 1400 K in 9 ps and then to 100 K, and relaxed it. r²SCAN in VASP at 420 eV (PAW, Γ point, dipole correction) then relaxed it for up to 12 steps, towards 0.12 eV/Å. Atoms tagged 0 stayed where the potentials put them, and those tagged 2 moved as one body. A threshold shift is the vacuum step of a blank, which is the same stack with a layer of HfO₂, less this stack's. The learned potential is poor for open 4f shells, so it melted Lu in place of Yb, and only the DFT relaxation tells the two apart. There Yb is trivalent, with its 4f electrons held in the core, so their levels are left out of the gap. Our DFT code has no PAW file of Eu, Gd or Yb with 4f in the core, so VASP calculated these cells. The undoped ones are our DFT code's.", "check_against_measurements": "This method missed its check: for six elements, differences between mean shifts were 0.32 V off, where 0.25 was allowed and predicting no change gives 0.44. That supports a large change's direction, and not its size. The other quantities are unchecked. No measured shift was compared for Ba. No measured shift was compared for Yb.", "limits": "There is no silicon channel, gate metal or fixed charge, and the layer was put at the interface by hand. The potentials have no explicit long-range electrostatics. PET-MAD's energies favour large dipoles more than r²SCAN's do, so it probably exaggerates differences between layers. The slab's free faces can set its gap. The melt's height is fixed by an assumed volume for each oxide, which the added thickness mostly repeats.", "note": "This is one small glass. Its step scatters from glass to glass by 0.6 to 1.2 V, depending on the layer, so only the mean of many is a prediction. A state's shares are of its weight inside VASP's PAW spheres, and another division would give other shares.", "zero_of_the_shifts": "The blank only adds HfO₂ to HfO₂, which should shift nothing, yet its vacuum step lies 0.26 ± 0.05 V from that of the stack with no layer, for an unknown cause. So the zero of these shifts is unsure by about that much, and those from the blank were mostly more negative than the measured ones.", "threshold_shift_of_all_cells_V": {"mean": -0.688, "standard_error": 0.084, "cells": 128, "mean_from_the_stack_with_no_layer": -0.423}, "r2SCAN": {"vacuum_step_hafnia_less_silica_eV": -1.683, "slab_gap_eV": 3.835, "highest_filled_state_shares": {"O": 0.84, "Si": 0.01, "Hf": 0.01, "Yb": 0.15, "Ba": 0.0}, "lowest_empty_state_shares": {"O": 0.15, "Si": 0.0, "Hf": 0.85, "Yb": 0.0, "Ba": 0.0}, "threshold_shift_V": 0.887, "largest_force_left_eV_per_angstrom": 0.119, "dopants": {"Ba": {"effective_coordination_number": 4.83, "oxygen_bond_angstrom": 2.719, "share_of_its_oxygens_on_Si": 0.78, "share_of_its_oxygens_on_Hf": 0.33}, "Yb": {"effective_coordination_number": 5.37, "oxygen_bond_angstrom": 2.201, "share_of_its_oxygens_on_Si": 0.44, "share_of_its_oxygens_on_Hf": 0.52}}, "Si_O_Si_bridges": 41, "oxygens_on_one_Si": 14, "O_O_bonds": 0}, "structure_from_the_learned_potentials": {"cell_angstrom": [10.5, 10.5, 29.0], "elements": "O Si O O Si O O O Si O O O Si Si O O Si O O Si Si Si O O O O O O O Si Si O O Si O Si Si O Si O O O O O O O Si O O Si O Si O Si O Si O O O Si O O O Si O O Si Si O O O O O O Hf O O Hf O Hf O Hf O O Hf O O O O O O Hf O O Hf Hf O O Hf O Hf O O O O O O Hf Hf Hf O Hf O Hf Hf O Hf O O O O Hf O O O Hf Hf O O Hf O O O Hf O O Hf O O O Hf O O O O O Yb Yb O O O Yb O O Ba O Yb O O Yb Yb O Ba", "tags": "1110100111100111100000000110110111001101000010001111101001101001000010112221222212112121221121211111221121111122211211221122122112221211122212211111111111111111111", "positions_angstrom": [[0.659, 7.854, 12.91], [0.092, 10.479, 11.154], [5.979, 6.147, 9.161], [5.727, 4.44, 7.298], [4.308, 8.388, 11.563], [9.86, 3.636, 5.898], [4.069, 10.345, 7.636], [7.781, 7.858, 10.611], [7.713, 2.623, 12.127], [6.789, 3.705, 9.533], [7.257, 6.223, 12.85], [3.89, 1.062, 5.294], [5.192, 7.603, 6.082], [5.364, 9.942, 16.308], [1.28, 7.013, 10.4], [3.249, 5.76, 9.187], [1.561, 5.837, 9.276], [2.062, 2.992, 5.647], [9.553, 6.292, 6.056], [6.739, 4.906, 8.455], [4.602, 10.347, 6.091], [10.162, 10.208, 6.524], [0.714, 2.523, 7.834], [4.682, 3.587, 5.21], [3.867, 2.398, 7.552], [8.162, 8.6, 13.237], [7.211, 1.578, 10.989], [0.279, 1.008, 5.726], [8.699, 2.036, 8.855], [8.56, 8.671, 9.402], [3.622, 2.554, 5.933], [1.046, 4.442, 9.857], [2.623, 1.755, 12.483], [7.318, 7.704, 12.181], [6.201, 0.14, 6.259], [4.479, 6.776, 8.926], [1.577, 6.914, 12.026], [0.309, 1.495, 10.376], [4.22, 1.172, 8.578], [3.396, 1.198, 9.96], [7.399, 4.626, 5.322], [4.439, 8.884, 5.384], [8.222, 4.952, 7.769], [5.248, 6.187, 5.287], [5.848, 1.37, 8.849], [1.017, 6.368, 7.763], [5.783, 4.693, 5.705], [9.318, 7.638, 8.391], [9.056, 3.371, 11.764], [7.029, 4.792, 13.628], [7.644, 1.804, 13.515], [2.912, 0.556, 11.409], [10.07, 0.263, 12.605], [8.778, 4.847, 6.222], [1.657, 10.049, 11.107], [7.301, 9.563, 6.761], [8.658, 9.953, 5.983], [5.765, 8.219, 12.272], [6.578, 3.794, 12.39], [10.303, 7.266, 7.147], [3.808, 9.728, 16.694], [10.142, 0.188, 8.078], [4.367, 7.405, 7.452], [7.171, 2.115, 9.45], [7.586, 9.566, 8.364], [0.325, 8.695, 6.493], [10.347, 1.604, 8.845], [0.586, 2.57, 6.218], [5.592, 0.782, 15.408], [6.732, 8.081, 6.359], [9.585, 9.586, 10.271], [4.418, 8.02, 9.988], [8.823, 9.482, 21.776], [5.323, 6.759, 21.975], [1.824, 8.233, 23.361], [3.289, 1.855, 16.324], [3.565, 1.837, 23.785], [0.07, 0.396, 22.255], [5.316, 4.229, 21.778], [0.07, 5.645, 22.262], [7.365, 2.546, 16.601], [5.325, 8.232, 23.365], [10.344, 3.162, 19.25], [10.362, 8.279, 19.553], [7.071, 0.395, 22.262], [5.797, 10.301, 17.902], [7.069, 1.834, 23.79], [0.408, 2.06, 16.394], [0.073, 9.528, 23.728], [1.821, 6.758, 21.973], [2.108, 7.916, 18.278], [0.256, 1.477, 18.284], [1.82, 1.509, 21.969], [0.08, 8.012, 16.285], [8.817, 2.981, 23.366], [1.69, 4.135, 19.631], [4.881, 7.4, 19.118], [5.707, 4.76, 14.587], [1.827, 1.845, 14.854], [2.247, 2.284, 18.99], [1.818, 2.981, 23.362], [7.076, 9.528, 23.738], [5.128, 2.31, 18.183], [3.042, 3.897, 14.954], [3.573, 7.089, 23.785], [1.547, 5.339, 12.449], [7.576, 3.007, 19.493], [3.581, 1.039, 18.096], [1.673, 9.283, 19.65], [5.191, 5.514, 19.266], [0.07, 1.834, 23.786], [3.571, 5.646, 22.26], [8.822, 6.759, 21.974], [7.069, 1.614, 18.321], [3.052, 5.31, 16.32], [8.82, 1.512, 21.973], [1.988, 8.77, 16.362], [0.2, 0.256, 20.128], [3.575, 9.531, 23.736], [0.074, 7.086, 23.789], [0.404, 2.776, 13.893], [8.824, 9.582, 19.68], [5.328, 9.479, 21.78], [5.321, 1.508, 21.976], [7.02, 5.569, 20.121], [8.824, 8.232, 23.363], [7.07, 5.644, 22.263], [8.811, 0.119, 15.166], [1.538, 10.293, 14.971], [3.57, 0.395, 22.259], [7.061, 4.277, 23.739], [1.827, 9.48, 21.775], [8.308, 4.451, 14.523], [5.317, 2.983, 23.364], [7.039, 0.216, 20.157], [8.917, 0.545, 18.227], [5.637, 9.137, 19.641], [8.812, 4.231, 21.781], [7.075, 7.085, 23.79], [1.818, 4.23, 21.779], [8.76, 4.547, 19.594], [0.063, 4.277, 23.735], [3.566, 4.28, 23.736], [2.813, 7.101, 15.64], [1.623, 10.43, 17.94], [3.647, 10.221, 19.846], [10.214, 9.305, 14.113], [5.275, 2.971, 15.999], [1.702, 5.055, 17.782], [4.771, 4.97, 17.341], [3.226, 7.345, 12.207], [7.14, 10.323, 14.099], [0.165, 5.504, 20.118], [6.235, 8.82, 15.601], [3.961, 4.502, 12.481], [3.439, 5.184, 20.11], [9.05, 2.393, 15.081], [4.044, 9.972, 11.862], [8.935, 5.594, 17.921], [0.574, 3.504, 11.789], [0.228, 6.732, 18.126], [7.419, 8.352, 19.131], [7.851, 6.829, 15.951]]}, "structure_after_r2SCAN": {"cell_angstrom": [10.5, 10.5, 29.0], "elements": "O Si O O Si O O O Si O O O Si Si O O Si O O Si Si Si O O O O O O O Si Si O O Si O Si Si O Si O O O O O O O Si O O Si O Si O Si O Si O O O Si O O O Si O O Si Si O O O O O O Hf O O Hf O Hf O Hf O O Hf O O O O O O Hf O O Hf Hf O O Hf O Hf O O O O O O Hf Hf Hf O Hf O Hf Hf O Hf O O O O Hf O O O Hf Hf O O Hf O O O Hf O O Hf O O O Hf O O O O O Yb Yb O O O Yb O O Ba O Yb O O Yb Yb O Ba", "tags": "1110100111100111100000000110110111001101000010001111101001101001000010112221222212112121221121211111221121111122211211221122122112221211122212211111111111111111111", "positions_angstrom": [[0.794, 7.908, 12.861], [0.099, 10.489, 11.149], [5.973, 6.134, 9.171], [5.727, 4.44, 7.298], [4.399, 8.377, 11.551], [9.86, 3.636, 5.898], [4.069, 10.345, 7.636], [7.8, 7.855, 10.543], [7.724, 2.632, 12.03], [6.782, 3.687, 9.518], [7.272, 6.138, 12.598], [3.89, 1.062, 5.294], [5.192, 7.603, 6.082], [5.563, 9.977, 16.068], [1.351, 7.051, 10.36], [3.267, 5.742, 9.181], [1.584, 5.861, 9.247], [2.062, 2.992, 5.647], [9.553, 6.292, 6.056], [6.739, 4.906, 8.455], [4.602, 10.347, 6.091], [10.162, 10.208, 6.524], [0.714, 2.523, 7.834], [4.682, 3.587, 5.21], [3.867, 2.398, 7.552], [8.302, 8.47, 13.175], [7.236, 1.544, 10.931], [0.279, 1.008, 5.726], [8.7, 2.038, 8.801], [8.582, 8.692, 9.379], [3.622, 2.554, 5.933], [1.043, 4.466, 9.789], [2.768, 1.712, 12.507], [7.392, 7.668, 12.106], [6.201, 0.14, 6.259], [4.479, 6.776, 8.926], [1.67, 6.938, 11.98], [0.289, 1.516, 10.384], [4.22, 1.172, 8.578], [3.423, 1.206, 9.971], [7.399, 4.626, 5.322], [4.439, 8.884, 5.384], [8.222, 4.952, 7.769], [5.248, 6.187, 5.287], [5.849, 1.362, 8.816], [1.017, 6.368, 7.763], [5.783, 4.693, 5.705], [9.318, 7.638, 8.391], [8.983, 3.479, 11.589], [7.058, 4.796, 13.495], [7.788, 1.82, 13.407], [2.964, 0.527, 11.405], [10.036, 0.232, 12.589], [8.778, 4.847, 6.222], [1.671, 10.086, 11.097], [7.301, 9.563, 6.761], [8.658, 9.953, 5.983], [5.867, 8.265, 12.251], [6.514, 3.705, 12.369], [10.303, 7.266, 7.147], [4.021, 9.782, 16.487], [10.142, 0.188, 8.078], [4.367, 7.405, 7.452], [7.176, 2.101, 9.397], [7.586, 9.566, 8.364], [0.325, 8.695, 6.493], [10.347, 1.604, 8.845], [0.586, 2.57, 6.218], [5.785, 0.798, 15.146], [6.732, 8.081, 6.359], [9.612, 9.593, 10.25], [4.466, 8.028, 9.972], [9.077, 9.505, 21.451], [5.578, 6.783, 21.65], [2.079, 8.257, 23.036], [3.504, 1.878, 16.066], [3.82, 1.861, 23.46], [0.324, 0.42, 21.93], [5.571, 4.253, 21.453], [0.325, 5.669, 21.936], [7.544, 2.575, 16.384], [5.58, 8.256, 23.04], [10.598, 3.218, 18.983], [10.597, 8.327, 19.194], [7.326, 0.419, 21.937], [6.052, 10.33, 17.63], [7.324, 1.858, 23.465], [0.595, 2.08, 16.175], [0.328, 9.552, 23.403], [2.076, 6.782, 21.648], [2.365, 7.944, 17.997], [0.492, 1.516, 18.045], [2.074, 1.533, 21.644], [0.356, 8.095, 16.048], [9.072, 3.005, 23.041], [1.934, 4.202, 19.309], [5.178, 7.412, 18.805], [5.768, 4.89, 14.499], [2.008, 1.891, 14.619], [2.465, 2.341, 18.715], [2.072, 3.004, 23.037], [7.331, 9.552, 23.413], [5.346, 2.31, 17.93], [3.173, 3.924, 14.717], [3.827, 7.112, 23.46], [1.588, 5.363, 12.376], [7.816, 3.054, 19.214], [3.778, 1.086, 17.836], [1.91, 9.302, 19.342], [5.443, 5.524, 19.029], [0.324, 1.858, 23.461], [3.826, 5.669, 21.935], [9.077, 6.783, 21.649], [7.29, 1.635, 18.087], [3.368, 5.358, 16.026], [9.075, 1.536, 21.647], [2.261, 8.811, 16.09], [0.438, 0.278, 19.845], [3.83, 9.555, 23.411], [0.329, 7.11, 23.464], [0.515, 2.781, 13.698], [9.073, 9.612, 19.363], [5.583, 9.503, 21.455], [5.576, 1.532, 21.651], [7.291, 5.611, 19.819], [9.079, 8.256, 23.037], [7.325, 5.668, 21.938], [8.917, 0.136, 15.071], [1.718, 10.329, 14.77], [3.825, 0.419, 21.934], [7.315, 4.301, 23.414], [2.082, 9.504, 21.45], [8.353, 4.437, 14.355], [5.572, 3.007, 23.039], [7.284, 0.231, 19.864], [9.152, 0.621, 17.987], [5.882, 9.162, 19.33], [9.066, 4.255, 21.456], [7.329, 7.109, 23.465], [2.072, 4.254, 21.454], [9.026, 4.568, 19.3], [0.317, 4.301, 23.41], [3.821, 4.304, 23.411], [3.1, 7.148, 15.381], [1.849, 10.471, 17.681], [3.89, 10.253, 19.556], [10.326, 9.274, 14.126], [5.486, 2.934, 15.763], [2.003, 5.111, 17.474], [5.05, 4.991, 17.128], [3.33, 7.305, 12.164], [7.33, 10.302, 13.869], [0.423, 5.56, 19.808], [6.383, 8.826, 15.36], [3.991, 4.48, 12.233], [3.672, 5.248, 19.824], [9.214, 2.37, 14.92], [4.086, 9.942, 11.848], [9.204, 5.594, 17.631], [0.494, 3.62, 11.693], [0.485, 6.76, 17.778], [7.666, 8.402, 18.795], [7.667, 6.692, 15.937]]}, "run_times": ["melt and quench of 2 cells with the learned potential PET-MAD, 64 runs (163 atoms): 3,443 to 9,035 s each on 4 vCPUs (AMD EPYC, Intel Xeon).", "r²SCAN relaxation in VASP, 128 runs (163 atoms): 1,469 to 5,126 s each on 16 vCPUs (AMD EPYC, Intel Xeon).", "HSE06 single point in VASP, 4 runs (163 atoms): 1,320 to 2,649 s each on 16 vCPUs (AMD EPYC, Intel Xeon)."]}